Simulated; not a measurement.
{"layers_of": "AlF", "formula": "AlF", "series": "Only the coverage changes.", "face": "RhAl(110)", "about": "Part of a network of reactions for the thermal atomic layer deposition of RhAl on itself. The slab was cut from the crystal at rev-vdW-DF2's lattice (a = 2.990 Å), and is 6.4 Å thick, with its lowest 50% of atoms held and Al and Rh outermost. In rev-vdW-DF2 it had the lowest surface energy of 8 endings of 5 low-index faces that aren't polar, each in its smallest cell, at chemical potentials midway between those of the film's equilibria with its two neighbouring solids. In rev-vdW-DF2's tests of this slab with Cl, CO and an adatom, a finer k-mesh than the energies' moved an energy of adsorption by up to 0.04 eV (2.3%), a wider cell (where the site was the same) by 0.009 eV (0.5%), and more held layers by 0.06 eV (3.7%), where the percentages are of those energies' mean size.", "method": "Plane-wave PAW DFT in our DFT code. rev-vdW-DF2 made the structures and vibrations, from starts that learned potentials proposed, and r²SCAN+rVV10, optB88-vdW and RPBE are single points on those structures. optB88-vdW is close kin to rev-vdW-DF2, so their agreement shows little. RPBE has no dispersion, so it binds large fragments too weakly, to the slab and to each other. A star marks what is adsorbed. Energies are electronic, with no zero-point energy unless they say so. PET-MAD ran with D3 dispersion. The slab is Al32Rh32, with its lowest 32 atoms held, in a cell of 1.01 nm² by 25 Å, with a dipole correction. Its k-mesh is 2×2 shifted for structures and 3×3 for energies, which are extrapolated from a Gaussian smearing of 0.2 eV. Each energy had a search for lower electronic states. rev-vdW-DF2's also tested for a magnet, and the other methods have spin only where it found one. Each layer is the lowest that was found with every copy whole and touching the slab, and with no atom of the slab over about 1.8 Å from its site. It has to repeat with the cell, so an order that doesn't fit is missed. Copies may not come within bonding distance, of about 1.25 single bonds, except by metal, Si or B atoms, or as bare P. Nothing here tests a layer against breaking up, or against a compound of the film.", "known_errors": ["Against 9 binding energies of H, O and small molecules on Ru, Rh and Ir, derived from measurements, the mean absolute error was 0.33 eV (29% of the mean size) in rev-vdW-DF2, 0.49 (43%) in r²SCAN+rVV10, 0.33 (29%) in optB88-vdW and 0.29 (25%) in RPBE. In rev-vdW-DF2, all of them were too strong. RPBE's error is mostly that of NH₃ and two alkanes, which it binds too weakly or not at all. In rev-vdW-DF2, 7 differences between them of over 0.2 eV (0.61 on average) were 25% off, and 100% had the right sign. So rev-vdW-DF2 missed our pass mark (0.2 eV and 25%, with differences under 50% off and 85% right in sign). Trends between faces are barely tested. No measured case had a halogen, a precursor or a large ligand, or was on Mo or a compound.", "Against the 7 densest layers seen in vacuum on Ru and Rh, the mean absolute error was 0.10 of a layer (17% of the mean size) in rev-vdW-DF2, 0.14 (23%) in r²SCAN+rVV10, 0.10 (17%) in optB88-vdW and 0.08 (14%) in RPBE. Ours end where one more molecule binds by under 30 kT, partly at assumed temperatures, and Cl's and Br's were 56% and 31% too dense in rev-vdW-DF2, though slow sticking may limit the measured ones. Against 2 measured falls of binding with coverage on Ru, the mean absolute error was 0.18 eV (41% of the mean size) in rev-vdW-DF2, 0.15 (34%) in r²SCAN+rVV10, 0.18 (40%) in optB88-vdW and 0.07 (16%) in RPBE. So rev-vdW-DF2 met our pass mark (20% in the layers, and 0.2 eV and 50% in the falls). No measured case was of a large ligand, or on Mo or a compound.", "For 42 random fragments and faces, a search twice as long from another seed differed by 0.010 eV a copy on average over 216 counts (4% of their mean change with coverage), and 0.24 at worst, where no atom of the slab had moved by over 0.8 Å. Where one had, it was 0.037 eV a copy on average over 69 counts (11% of their mean change with coverage), and 0.23 at worst.", "In 54 random cases with no spin in the narrower cells, VASP's r²SCAN+rVV10 gave the changes in a copy's mean energy with coverage within 0.011 eV of this program's on average (2.4% of their mean size), and 0.05 eV at worst."], "search": "At each count the learned potential PET-MAD began 80 to 112 relaxations, of ordered and random arrangements and of changes to the lowest. Another learned potential also ranked the lowest, with short anneals. DFT relaxed up to 4 of each count, and a lower one may exist.", "reaction": "AlF(g) → AlF*", "how_to_read": "A further copy's energy is the mean for those added since the row before. Structures have z from the clean slab's highest atom. Only the last listed copy vibrates, with everything else still, and it needn't be a typical one.", "clean_face_in_rev-vdW-DF2": {"sides_Å": [[10.36, 0.0], [-3.45, 9.76]], "repeats_of_its_smallest_cell": 8, "work_function_eV": 5.05, "highest_atoms_Å": "Al 6.90 6.10 -2.19; Al 1.73 6.10 -2.19; Al 5.18 3.66 -2.19; Al 8.63 1.22 -2.19; Al 0.00 3.66 -2.19; Al 3.45 1.22 -2.19; Al 3.45 8.54 -2.19; Al -1.73 8.54 -2.19; Rh 4.32 6.10 -2.25; Rh -0.86 6.10 -2.25; Rh 2.59 3.66 -2.25; Rh 6.04 1.22 -2.25; Rh 7.77 3.66 -2.25; Rh 0.86 1.22 -2.25; Rh 0.86 8.54 -2.25; Rh 6.04 8.54 -2.25; Al 5.18 7.32 0.00; Al 0.00 7.32 0.00; Al 3.45 4.88 0.00; Al 6.91 2.44 0.00; Al -1.72 4.88 0.00; Al 1.73 2.44 0.00; Al 5.18 0.00 0.00; Al 0.00 0.00 0.00; Rh 6.04 4.88 -0.18; Rh 0.87 4.88 -0.19; Rh 4.32 2.44 -0.19; Rh 7.77 0.00 -0.19; Rh -0.86 2.44 -0.18; Rh 2.59 0.00 -0.19; Rh 2.59 7.32 -0.19; Rh -2.59 7.32 -0.19"}, "layers": [{"copies": 1, "per_nm²": 1.0, "each_further_copy_eV": {"rev-vdW-DF2": -2.89, "r²SCAN+rVV10": -3.43, "optB88-vdW": -2.82, "RPBE": -2.6, "range": "0.83 eV, 28% of their mean size (0.61 eV without RPBE)", "signs": "agree"}, "in_rev-vdW-DF2": {"copies_by_their_bonds": {"Al to 2 Al and 2 Rh": 1}, "bonds_to_the_slab_Å": {"Al–Al": "2.89", "Al–Rh": "2.43"}, "mean_bader_charge_e": 0.93, "work_function_eV": 5.47, "largest_move_of_a_slab_atom_Å": 0.1, "the_last_copy's_wavenumbers_cm-1": "61 87 176 179 236 829", "structure_Å": "Al 0.00 3.66 1.83; F 0.00 3.66 3.48"}}, {"copies": 4, "per_nm²": 4.0, "each_further_copy_eV": {"rev-vdW-DF2": -2.92, "r²SCAN+rVV10": -3.48, "optB88-vdW": -2.84, "RPBE": -2.6, "range": "0.88 eV, 30% of their mean size (0.64 eV without RPBE)", "signs": "agree"}, "mean_of_all_copies_eV": {"rev-vdW-DF2": -2.91, "r²SCAN+rVV10": -3.47, "optB88-vdW": -2.83, "RPBE": -2.6}, "in_rev-vdW-DF2": {"copies_by_their_bonds": {"Al to 2 Al and 2 Rh": 4}, "bonds_to_the_slab_Å": {"Al–Al": "2.88 to 2.89", "Al–Rh": "2.43 to 2.44"}, "to_the_nearest_other_copy_Å": "5.14 to 5.15", "mean_bader_charge_e": 0.94, "work_function_eV": 6.43, "largest_move_of_a_slab_atom_Å": 0.09, "the_last_copy's_wavenumbers_cm-1": "57 82 179 183 236 842", "structure_Å": "Al 6.91 6.10 1.84; F 6.94 6.08 3.49; Al 3.45 1.23 1.84; F 3.46 1.23 3.49; Al 8.63 1.23 1.84; F 8.65 1.22 3.49; Al 1.73 6.10 1.84; F 1.74 6.08 3.49"}}, {"copies": 6, "per_nm²": 5.9, "each_further_copy_eV": {"rev-vdW-DF2": -2.85, "r²SCAN+rVV10": -3.54, "optB88-vdW": -2.77, "RPBE": -2.28, "range": "1.26 eV, 44% of their mean size (0.77 eV without RPBE)", "signs": "agree"}, "mean_of_all_copies_eV": {"rev-vdW-DF2": -2.89, "r²SCAN+rVV10": -3.49, "optB88-vdW": -2.81, "RPBE": -2.49}, "in_rev-vdW-DF2": {"copies_by_their_bonds": {"Al to 1 Al and 2 Rh": 4, "Al to 2 Al and 2 Rh": 2}, "bonds_to_the_slab_Å": {"Al–Al": "2.76 to 2.92", "Al–Rh": "2.37 to 2.50"}, "to_the_nearest_other_copy_Å": "1.85 to 3.33", "contacts_of_bonding_length_between_copies": {"Al–F": 4, "Al–Al": 2}, "mean_bader_charge_e": 0.94, "work_function_eV": 4.72, "largest_move_of_a_slab_atom_Å": 0.31, "the_last_copy_is_bonded": "Al to 1 Al and 2 Rh", "the_last_copy's_wavenumbers_cm-1": "154 196 238 333 381 416", "structure_Å": "Al 0.08 3.75 1.90; F -0.02 3.75 3.56; Al -1.64 8.63 1.90; F -1.75 8.63 3.56; Al 8.13 1.35 1.90; F 7.75 -0.02 3.10; Al 6.41 6.24 1.90; F 6.02 4.86 3.10; Al 5.58 3.48 1.88; F 6.88 2.43 2.74; Al 3.85 8.36 1.88; F 5.15 7.31 2.74"}}, {"copies": 8, "per_nm²": 7.9, "each_further_copy_eV": {"rev-vdW-DF2": -2.68, "r²SCAN+rVV10": -3.26, "optB88-vdW": -2.65, "RPBE": -2.19, "range": "1.07 eV, 40% of their mean size (0.61 eV without RPBE)", "signs": "agree"}, "mean_of_all_copies_eV": {"rev-vdW-DF2": -2.84, "r²SCAN+rVV10": -3.43, "optB88-vdW": -2.77, "RPBE": -2.42}, "in_rev-vdW-DF2": {"copies_by_their_bonds": {"Al to 1 Al and 2 Rh": 8}, "bonds_to_the_slab_Å": {"Al–Al": "2.62 to 2.91", "Al–Rh": "2.44 to 2.81"}, "to_the_nearest_other_copy_Å": "1.82 to 1.87", "contacts_of_bonding_length_between_copies": {"Al–F": 8, "Al–Al": 6}, "mean_bader_charge_e": 0.69, "work_function_eV": 4.26, "largest_move_of_a_slab_atom_Å": 0.36, "the_last_copy's_wavenumbers_cm-1": "148 217 242 330 360 457", "structure_Å": "Al 1.26 6.00 2.05; F -0.06 7.21 2.80; Al 6.51 6.33 2.04; F 6.06 4.92 3.16; Al 2.97 1.93 2.03; F 4.32 2.72 3.17; Al 3.90 8.46 1.95; F 5.12 7.36 2.76; Al 0.64 3.32 2.15; F -0.74 2.26 3.13; Al 8.37 1.52 2.03; F 7.81 0.06 3.12; Al 5.55 3.49 2.04; F 6.96 2.49 2.71; Al -1.45 8.09 1.98; F -2.65 7.25 3.15"}}, {"copies": 9, "per_nm²": 8.9, "mean_of_all_copies_eV": {"rev-vdW-DF2": -2.78, "r²SCAN+rVV10": -3.39, "optB88-vdW": -2.71, "RPBE": -2.38}, "in_rev-vdW-DF2": {"copies_by_their_bonds": {"Al to 1 Al and 2 Rh": 8, "Al to 2 Al and 2 Rh": 1}, "bonds_to_the_slab_Å": {"Al–Al": "2.67 to 2.92", "Al–Rh": "2.40 to 2.76"}, "to_the_nearest_other_copy_Å": "1.82 to 1.90", "contacts_of_bonding_length_between_copies": {"Al–Al": 11, "Al–F": 9}, "mean_bader_charge_e": 0.73, "work_function_eV": 4.29, "largest_move_of_a_slab_atom_Å": 0.89, "the_last_copy_is_bonded": "Al to 2 Al and 2 Rh", "the_last_copy's_wavenumbers_cm-1": "143 210 252 280 334 498", "structure_Å": "Al 6.37 6.04 2.11; F 5.48 4.74 3.14; Al 2.79 1.77 2.08; F 4.13 2.47 3.17; Al 5.32 3.31 2.03; F 6.80 2.43 2.72; Al 8.23 1.46 2.04; F 7.85 0.04 3.18; Al -1.00 8.70 2.01; F -0.89 10.05 3.24; Al 0.41 3.04 2.09; F -0.92 2.26 3.19; Al 1.40 6.95 2.09; F 2.65 7.69 3.26; Al 3.92 8.39 2.07; F 5.26 7.32 2.83; Al -1.09 6.15 2.14; F -2.53 5.76 3.23"}}, {"copies": 10, "per_nm²": 9.9, "mean_of_all_copies_eV": {"rev-vdW-DF2": -2.7, "r²SCAN+rVV10": -3.31, "optB88-vdW": -2.63, "RPBE": -2.27}, "in_rev-vdW-DF2": {"copies_by_their_bonds": {"Al to 1 Al and 2 Rh": 6, "Al to 2 Al and 2 Rh": 2, "Al to 2 Al and 1 Rh": 2}, "bonds_to_the_slab_Å": {"Al–Al": "2.69 to 3.12", "Al–Rh": "2.44 to 2.77"}, "to_the_nearest_other_copy_Å": "1.78 to 1.89", "contacts_of_bonding_length_between_copies": {"Al–Al": 14, "Al–F": 10}, "work_function_eV": 4.5, "largest_move_of_a_slab_atom_Å": 0.45, "the_last_copy_is_bonded": "Al to 2 Al and 1 Rh", "the_last_copy's_wavenumbers_cm-1": "155 194 238 328 426 446", "structure_Å": "Al 8.83 0.48 2.12; F 10.41 -0.15 2.80; Al 3.04 8.52 2.03; F 4.42 8.94 3.11; Al 7.02 6.08 1.88; F 7.88 7.15 3.12; Al 3.69 0.56 2.13; F 5.26 -0.11 2.80; Al 2.98 3.31 2.46; F 3.33 1.75 3.45; Al -2.05 8.59 2.02; F -0.73 9.08 3.15; Al 2.11 5.84 1.92; F 2.42 7.14 3.17; Al 0.46 3.63 2.02; F -0.79 3.96 3.33; Al 5.49 3.90 2.09; F 5.66 5.70 2.97; Al 8.07 3.26 2.42; F 8.35 1.67 3.38"}}, {"copies": 11, "per_nm²": 10.9, "each_further_copy_eV": {"rev-vdW-DF2": -1.31, "r²SCAN+rVV10": -1.95, "optB88-vdW": -1.22, "RPBE": -0.78, "range": "1.17 eV, 89% of their mean size (0.73 eV without RPBE)", "signs": "agree"}, "mean_of_all_copies_eV": {"rev-vdW-DF2": -2.57, "r²SCAN+rVV10": -3.19, "optB88-vdW": -2.5, "RPBE": -2.14}, "in_rev-vdW-DF2": {"copies_by_their_bonds": {"Al to 1 Al and 2 Rh": 7, "Al to 2 Al and 1 Rh": 2, "Al to 2 Al and 2 Rh": 2}, "bonds_to_the_slab_Å": {"Al–Al": "2.59 to 3.16", "Al–Rh": "2.42 to 2.90"}, "to_the_nearest_other_copy_Å": "1.78 to 1.93", "contacts_of_bonding_length_between_copies": {"Al–Al": 19, "Al–F": 11}, "work_function_eV": 4.5, "largest_move_of_a_slab_atom_Å": 0.48, "the_last_copy_is_bonded": "Al to 2 Al and 2 Rh", "the_last_copy's_wavenumbers_cm-1": "151 225 231 285 319 547", "structure_Å": "Al -2.06 8.84 2.05; F -1.22 10.06 3.16; Al 7.43 4.09 2.49; F 5.89 3.58 3.43; Al 4.64 3.61 2.13; F 3.54 4.91 2.85; Al 8.44 1.75 2.00; F 8.97 0.74 3.43; Al 1.99 5.54 2.13; F 1.87 7.01 3.15; Al -0.25 3.77 2.01; F 1.08 4.31 3.22; Al 2.62 8.44 2.13; F 1.43 9.65 2.80; Al 3.55 0.94 2.03; F 3.75 2.33 3.15; Al 5.49 8.92 2.45; F 3.87 8.58 3.39; Al 6.40 6.63 2.04; F 7.11 5.73 3.46; Al -1.08 6.19 1.81; F -1.05 7.53 3.03"}}, {"copies": 12, "per_nm²": 11.9, "each_further_copy_eV": {"rev-vdW-DF2": -1.02, "r²SCAN+rVV10": -1.59, "optB88-vdW": -0.97, "RPBE": -0.53, "range": "1.06 eV, 103% of their mean size (0.62 eV without RPBE)", "signs": "agree"}, "mean_of_all_copies_eV": {"rev-vdW-DF2": -2.44, "r²SCAN+rVV10": -3.05, "optB88-vdW": -2.37, "RPBE": -2.0}, "in_rev-vdW-DF2": {"copies_by_their_bonds": {"Al to 1 Al and 2 Rh": 8, "Al to 1 Al and 1 Rh": 2, "Al to 2 Al and 2 Rh": 2}, "bonds_to_the_slab_Å": {"Al–Al": "2.59 to 3.09", "Al–Rh": "2.44 to 2.77"}, "to_the_nearest_other_copy_Å": "1.80 to 1.90", "contacts_of_bonding_length_between_copies": {"Al–F": 12, "Al–Al": 24}, "work_function_eV": 4.62, "largest_move_of_a_slab_atom_Å": 0.53, "the_last_copy_is_bonded": "Al to 2 Al and 2 Rh", "the_last_copy's_wavenumbers_cm-1": "151 234 243 319 348 570", "structure_Å": "Al -1.91 8.67 2.25; F -0.80 9.78 3.37; Al 7.41 4.13 2.57; F 5.82 3.64 3.46; Al 4.60 3.67 2.13; F 3.47 4.94 2.85; Al 8.19 1.77 2.07; F 8.83 0.86 3.53; Al 2.00 5.76 2.15; F 2.01 7.24 3.15; Al -0.18 3.79 2.25; F 0.93 4.90 3.37; Al 2.87 8.55 2.14; F 1.75 9.82 2.85; Al 3.72 0.87 2.15; F 3.73 2.35 3.15; Al 5.68 9.02 2.57; F 4.09 8.52 3.46; Al 6.46 6.65 2.07; F 7.10 5.74 3.53; Al -1.05 6.11 1.81; F -0.91 7.33 3.14; Al 0.67 1.23 1.81; F 0.81 2.44 3.14"}}, {"copies": 13, "per_nm²": 12.9, "mean_of_all_copies_eV": {"rev-vdW-DF2": -2.23, "r²SCAN+rVV10": -2.83, "optB88-vdW": -2.16, "RPBE": -1.77}, "in_rev-vdW-DF2": {"copies_by_their_bonds": {"Al to 1 Al and 2 Rh": 6, "Al to 1 Al and 1 Rh": 2, "Al to 1 Rh": 2, "Al to 2 Al and 2 Rh": 2, "Al to 2 Al and 1 Rh": 1}, "bonds_to_the_slab_Å": {"Al–Al": "2.58 to 3.17", "Al–Rh": "2.41 to 2.77"}, "to_the_nearest_other_copy_Å": "1.76 to 1.97", "contacts_of_bonding_length_between_copies": {"Al–F": 13, "Al–Al": 27}, "work_function_eV": 4.63, "largest_move_of_a_slab_atom_Å": 0.96, "the_last_copy_is_bonded": "Al to 2 Al and 2 Rh", "the_last_copy's_wavenumbers_cm-1": "225 277 312 330 359 572", "structure_Å": "Al 3.95 3.46 2.28; F 2.96 4.76 2.86; Al 8.26 1.97 2.14; F 8.77 1.11 3.68; Al 3.34 0.55 2.80; F 3.01 2.31 3.30; Al -1.84 6.12 2.24; F -1.39 7.40 3.39; Al -0.34 4.05 1.97; F 0.45 5.31 3.15; Al 2.59 8.44 2.34; F 0.90 8.80 2.95; Al 0.63 1.46 1.90; F 0.51 2.80 3.12; Al 5.27 9.14 2.90; F 3.61 9.05 3.77; Al 1.79 5.86 2.01; F 2.34 6.97 3.33; Al -2.42 8.73 2.50; F -1.32 9.76 3.97; Al 6.09 6.50 1.97; F 5.04 7.21 3.21; Al 6.94 4.13 2.44; F 5.29 3.88 3.42; Al 5.83 1.52 1.82; F 5.06 1.19 3.41"}}, {"copies": 14, "per_nm²": 13.8, "mean_of_all_copies_eV": {"rev-vdW-DF2": -2.12, "r²SCAN+rVV10": -2.71, "optB88-vdW": -2.06, "RPBE": -1.68}, "in_rev-vdW-DF2": {"copies_by_their_bonds": {"Al to 1 Al and 2 Rh": 7, "Al to 1 Al and 1 Rh": 2, "Al to 1 Rh": 2, "Al to 2 Al and 3 Rh": 1, "Al to 2 Al and 2 Rh": 1, "Al to 2 Al and 1 Rh": 1}, "bonds_to_the_slab_Å": {"Al–Al": "2.47 to 3.14", "Al–Rh": "2.44 to 3.00"}, "to_the_nearest_other_copy_Å": "1.81 to 2.52", "contacts_of_bonding_length_between_copies": {"Al–Al": 31, "Al–F": 13}, "work_function_eV": 4.82, "largest_move_of_a_slab_atom_Å": 1.75, "the_last_copy_is_bonded": "Al to 1 Rh", "the_last_copy's_wavenumbers_cm-1": "167 236 275 367 412 451", "structure_Å": "Al -1.26 3.46 2.16; F -0.43 3.74 3.63; Al 4.18 5.42 1.91; F 5.05 6.24 3.27; Al 5.62 9.40 2.47; F 4.19 8.71 3.53; Al -2.19 8.86 2.01; F -0.99 9.13 3.31; Al 0.67 1.52 1.75; F 1.51 2.18 3.25; Al 3.65 0.61 2.49; F 3.86 1.15 4.32; Al 6.42 6.92 2.19; F 7.68 6.29 3.42; Al 6.60 3.99 2.29; F 6.06 3.98 4.15; Al 4.88 2.60 3.95; F 6.33 1.48 4.11; Al 7.08 1.52 2.40; F 8.70 1.16 3.42; Al 1.54 5.88 2.20; F 2.37 7.02 3.43; Al 2.95 8.32 2.27; F 1.55 9.24 2.90; Al -1.41 6.03 2.07; F -0.01 6.49 3.06; Al 2.59 3.62 2.92; F 3.47 3.58 4.60"}}], "denser_layers": "With 15 copies PET-MAD's relaxations left no such layer: a copy broke up (25 starts); a copy rose out of contact with the slab (7 starts). DFT didn't try that count. So the last row is where the search ended, and a real layer may saturate before or after it.", "unevenness": "In rev-vdW-DF2 these counts lie above patches of a thinner and a denser layer: 13 (0.55 eV a cell). Either the copies gather into islands, or the denser layer rebuilds the face, or the cell or the search missed a lower arrangement.", "lower_structures": ["In rev-vdW-DF2, with 13 in the cell, a start in which a copy broke up ended 1.50 eV a cell lower, so that layer is at best metastable.", "In rev-vdW-DF2, with 14 in the cell, a start in which a copy broke up ended 0.83 eV a cell lower, so that layer is at best metastable."], "whether_the_methods_agree_on_further_copies": {"margin_eV": 0.05, "on_each_member's_sign": {"agree": 6, "disagree": 0}, "on_each_pair's_order": {"agree": 12, "disagree": 2, "too_close_to_tell": 1}}, "doubts": ["Some of these results are doubtful; see the notes after them."], "notes_on_the_results": {"doubts": ["With 9, 13, 14 in the cell, atoms of the slab move by up to 1.8 Å, which the listed structures don't show. So those energies include a lifting of atoms or a rebuilding of the face, which wasn't searched for itself. They can lie several eV a cell above the lowest, so no further copy's energy is listed between such a row and the next."]}, "run_times": ["a search for a fragment's layers with the learned potential PET-MAD (96 atoms): 3,952 s on 16 vCPUs (AMD EPYC).", "anneals by molecular dynamics, and relaxations with a learned potential, and not DFT, 10 runs (66 to 92 atoms): 88 to 147 s each on one shared H100.", "relaxations with a learned potential, and not DFT, 10 runs (66 to 92 atoms): 1 to 3 s each on one shared H100.", "rev-vdW-DF2 relaxation of a slab in our DFT code, 39 runs (64 to 92 atoms): 21 to 222 s each on 16 vCPUs (AMD EPYC, Intel Xeon).", "rev-vdW-DF2 single point on a slab in our DFT code, with a search for lower electronic states, 12 runs (64 to 92 atoms): 12 to 423 s each on 16 vCPUs (AMD EPYC).", "r²SCAN+rVV10 single point on a slab in our DFT code, with a search for lower electronic states, 11 runs (64 to 92 atoms): 72 to 256 s each on 16 vCPUs (AMD EPYC).", "optB88-vdW single point on a slab in our DFT code, with a search for lower electronic states, 11 runs (64 to 92 atoms): 21 to 64 s each on 16 vCPUs (AMD EPYC).", "RPBE single point on a slab in our DFT code, with a search for lower electronic states, 11 runs (64 to 92 atoms): 18 to 43 s each on 16 vCPUs (AMD EPYC).", "rev-vdW-DF2 force constants of an adsorbate by finite differences in our DFT code, 10 runs (66 to 92 atoms): 118 to 233 s each on 16 vCPUs (AMD EPYC)."]}